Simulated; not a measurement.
{"formula": "KLu2CuS4", "space_group": "Cmcm", "property": "effective masses", "method": {"name": "r²SCAN without spin–orbit coupling or phonons, as the bare bands' conductivity masses, averaged over each edge's carriers at 300 K", "program": "The DFT code and BoltzTraP2 26.3.1", "known_error": "In our tests against HSE06 with spin–orbit coupling, r²SCAN's mean masses were 8% off for the electrons of 12 semiconductors and 13% off for the holes of nine, which were mostly too light."}, "notes": ["A carrier's mass is the harmonic mean over directions.", "The distance to the next band is the least at one k-point, among the states within 0.1 eV of the edge.", "Coordinates of k are in the reciprocal axes of the conventional cell.", "The remaining notes are on the crystal's structure and ground state.", "r²SCAN puts Cu's and Ag's filled d levels too high, so such a compound's gap is typically 0.6 to 1.1 eV too narrow, and can close."], "structure": {"cell": {"a": 3.88, "b": 13.219, "c": 13.51}, "sites": [["K", "4c", 0, 0.1103, 0.25], ["Lu", "8f", 0, 0.3659, 0.0633], ["Cu", "4c", 0, 0.8364, 0.25], ["S", "4a", 0, 0, 0], ["S", "4c", 0, 0.4312, 0.25], ["S", "8f", 0, 0.2629, 0.609]], "relaxed_in": "r²SCAN", "starting_structure": "a calculated one, made by putting other elements into a structure from the Materials Project or the Crystallography Open Database and relaxing it with the learned potential PET-OMat"}, "values": {"electron_mass_mₑ": 0.63, "electron_masses_by_direction_mₑ": {"along a": 0.29, "along b": 1.0, "along c": 2.9}, "electron_density_of_states_mass_mₑ": 0.96, "effective_density_of_conduction_states_at_300_K_per_cm3": 2.4e+19, "conduction_bottom_at": "zone-boundary point k = (0, 1, 0)", "distance_to_the_next_conduction_band_eV": 0.0, "hole_mass_mₑ": 0.87, "hole_masses_by_direction_mₑ": {"along a": 0.4, "along c": 1.4, "along b": 4.3}, "hole_density_of_states_mass_mₑ": 1.2, "effective_density_of_valence_states_at_300_K_per_cm3": 3.2e+19, "valence_top_at": "Γ", "distance_to_the_next_valence_band_eV": 0.12}, "ground_state": {"method": "r²SCAN", "program": "dft", "energy_above_hull_meV_per_atom": 0, "magnetic_order": "none"}, "run_times": {"this_property": ["r²SCAN single point with band energies, 6 runs (16 atoms, 24 k-points): from 7 s (bands at 48 k-points) to 30 s (bands at 320 k-points) on 16 vCPUs, summing to 2.0 min.", "BoltzTraP2, band interpolation and Boltzmann transport (16 atoms, 6 bands, 470 irreducible k-points): 21 s on 4 vCPUs (Intel Xeon).", "Together these used 33 vCPU-minutes."]}}